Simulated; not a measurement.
{"formula": "Y2Ga2Te", "space_group": "R-3m", "property": "phonon-limited electrical resistivity", "method": {"name": "Harmonic phonons and their coupling to the electrons by linear response in PBEsol, with spin–orbit coupling, and then the Boltzmann equation, whose result our own script scales to the converged plasma energy", "program": "dft", "known_error": "In our tests on 16 heavy metals it gave 0.6 to 1.3 times the measured resistivities, and typically 0.85 times."}, "notes": ["The mesh of phonons stands for a supercell 12 Å wide. The electrons' smearing of 0.4 eV, with which the phonons were calculated, can hide a weak charge-density wave. For the sums over the Fermi surface, the phonons and their coupling were interpolated onto a much denser mesh.", "The resistivity that is given without an axis is the inverse of the conductivity's mean over directions, the mean free path is a mean too, and the plasma energy a root mean square.", "In our tests on 19 superconductors, which were without spin–orbit coupling, λ in PBEsol missed the value inferred from experiment by a factor of 1.4 on average.", "It's in PBEsol since we don't run r²SCAN's linear response with spin–orbit coupling."], "caution": "Some of these results are doubtful; see the notes after them.", "values": {"resistivity_300K_microohm_cm": 30, "resistivity_by_axis_300K_microohm_cm": {"a": 30, "c": 30}, "resistivity_rise_300K_percent_per_K": 0.36, "resistivity_77K_microohm_cm": 4.8, "resistivity_of_8nm_wire_along_best_of_three_axes_300K_microohm_cm": 75, "current_weighted_mean_free_path_300K_nm": 14, "drude_lifetime_300K_fs": 23, "electronic_thermal_conductivity_by_wiedemann_franz_300K_W_per_m_K": 25, "plasma_energy_eV": 2.7, "plasma_energy_by_axis_eV": {"a": 2.6, "c": 2.9}, "root_mean_square_fermi_speed_1e6_m_per_s": 0.56, "states_of_both_spins_at_fermi_level_per_eV_per_atom": 0.21, "electron_phonon_coupling_lambda": 0.17, "transport_electron_phonon_coupling": 0.18, "phonon_energy_below_which_half_of_the_transport_coupling_lies_meV": 18, "phonon_energy_below_which_half_of_the_resistivity_at_77K_lies_meV": 15}, "structure": {"cell": {"a": 4.189, "c": 24.037}, "sites": [["Y", "6c", 0, 0, 0.4158], ["Ga", "6c", 0, 0, 0.1798], ["Te", "3a", 0, 0, 0]], "relaxed_in": "r²SCAN", "starting_structure": "a guess, made by putting other elements into another crystal's structure, and relaxing or resizing it with learned potentials"}, "ground_state": {"method": "r²SCAN", "program": "dft", "energy_above_hull_meV_per_atom": 0, "magnetic_order": "none"}, "notes_on_the_results": {"notes": ["The values aren't for the structure given, but for the one to which it relaxes again in PBEsol without spin–orbit coupling, where its volume is 3.8% smaller.", "In μΩ cm, the resistivity is 1207 times the transport coupling, λ_tr, over the square of the plasma energy in eV, times 0.96 for how fully 300 K excites the phonons, and times 1.00 for the rest: the current favours the states that scatter least, and the bands change within kT of the Fermi level. The rise with temperature and the value at 77 K are by Ziman's formula, which at 77 K lay 10 to 80% above the full Boltzmann equation in our tests.", "The wire is a square one along c, the best of three directions at right angles, whose walls scatter every electron diffusely. Wires in other directions may differ: in our two tests on cubic metals, they gave up to 7% more in NiAl, and about twice as much in ReO₃.", "The mean free path isn't scaled to the converged plasma energy, and its convergence with the mesh for the Fermi surface wasn't checked. With an eighth of the points on the mesh for the Fermi surface, the resistivity comes out within 1%, and the wire's differs by 1%. The full mesh's density of states is within 3% of the converged one. The phonons' own mesh wasn't refined. At q = (0, 0, 1.5) and q = (0.5, 0, 0.5) in the reciprocal axes of the cell that is given, where a distortion would double the primitive cell, the phonons are merely interpolated, so an instability there could be missed."]}, "run_times": {"this_property": ["PBEsol single point, 2 runs (5 atoms): 4 s (100 k-points) and 7 s (864 k-points) on 4 vCPUs (Intel Xeon).", "PBEsol relaxation (5 atoms, 392 k-points, 6 steps): 11 s on 4 vCPUs (Intel Xeon).", "PBEsol+SOC DFPT electron–phonon coupling with its ground state, Boltzmann resistivity and Eliashberg equations (5 atoms, 432 k-points, 16-point q-mesh, 8,192-point fine k- and q-mesh): 16 min on 60 vCPUs (Intel Xeon).", "Together these used 16 vCPU-hours."]}}